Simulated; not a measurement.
{"formula": "Ti2RuSi2", "space_group": "P4/mbm", "property": "relaxed structure and formation energy", "method": {"name": "r²SCAN", "program": "dft", "known_error": "On alloys and other crystals with few anions or none in our tests, it missed measured formation enthalpies by 0.05 eV per atom and volumes by 1.5% on average. Its competing phases and elements may have used any of our builds. Put on one zero, their energies agreed within 0.13 meV per atom in nine of ten, but about one magnetic run in fifty ended in another state."}, "notes": ["A learned potential took the relaxation's first steps, and DFT finished it. No distortion of lower symmetry was looked for, except any that an order of spins or orbitals brings, so the crystal may be unstable against one.", "The hull is built from a list of measured and predicted phases of these elements, in the same method. Most of those were relaxed by a learned potential and then loosely by DFT, which in a few left the potential's cell as it was.", "In our tests the cohesive energies of 22 transition metals missed by 0.4 eV per atom on average, and a compound carries its elements' errors in proportion.", "The states at the Fermi level are averaged over about 0.1 eV.", "The formation energy is relative to ω-Ti (lower in r²SCAN than its usual form), hcp Ru and diamond Si.", "Our list of phases has no other structure of this formula, so none was compared."], "structure": {"cell": {"a": 6.154, "c": 3.833}, "sites": [["Ti", "4g", 0.1684, 0.6684, 0], ["Ru", "2b", 0, 0, 0.5], ["Si", "4h", 0.3632, 0.8632, 0.5]], "relaxed_in": "r²SCAN", "before_relaxation": {"source": "a calculated one from the Alexandria database", "space_group": "P4/mbm", "cell": {"a": 6.198, "c": 3.819}, "sites": [["Ti", "4g", 0.1679, 0.6679, 0], ["Ru", "2b", 0, 0, 0.5], ["Si", "4h", 0.3634, 0.8634, 0.5]]}}, "values": {"formation_energy_eV_per_atom": -0.828, "energy_above_hull_meV_per_atom": 45, "cohesive_energy_eV_per_atom": 5.83, "band_gap_eV": 0.0, "states_at_fermi_level_per_eV_per_atom": 0.5, "unenhanced_sommerfeld_coefficient_mJ_per_K2_per_mol_of_atoms": 1.19, "density_g_per_cm3": 5.79, "volume_Å3_per_atom": 14.52, "magnetic_order": "none", "dimensions_of_bonding": 3, "is_polar": false, "nearest_neighbours_Å": {"Si–Si": 2.38, "Ru–Si": 2.39, "Ti–Si": 2.56}, "neighbours": {"Ti": "6 Si (2 at 2.56 and 4 at 2.69 Å), 5 Ti (1 at 2.93 and 4 at 3.24 Å) and 4 Ru at 2.99 Å", "Ru": "4 Si at 2.39 Å and 8 Ti at 2.99 Å [cuboctahedron]", "Si": "1 Si at 2.38 Å, 2 Ru at 2.39 Å and 6 Ti (2 at 2.56 and 4 at 2.69 Å)"}, "shortest_distances_of_other_pairs_Å": {"Ru–Ru": 3.83}, "lowest_mixture_of_other_formulas": [{"formula": "TiRuSi", "space_group": "Ima2", "share_of_atoms": 0.6, "formation_energy_eV_per_atom": -0.924, "structure_is_from": "the Materials Project"}, {"formula": "TiSi", "space_group": "Pnma", "share_of_atoms": 0.4, "formation_energy_eV_per_atom": -0.796, "structure_is_from": "the Materials Project"}], "energy_above_that_mixture_meV_per_atom": 45}, "notes_on_the_results": {"notes": ["No lower state came from starting with parallel or opposed spins."]}, "run_times": {"relaxation_and_ground_state": ["The learned potential PET-MAD, first guess at the structure, which DFT may not use (10 atoms): 16 s on 4 vCPUs (AMD EPYC).", "r²SCAN single point, 10 runs: from 6 s (10 atoms, 216 k-points, light settings) to 28 s (20 atoms, 108 k-points, spin-polarised, light settings) on 4 vCPUs (Intel Xeon), summing to 2.9 min.", "r²SCAN single point (20 atoms, 108 k-points, spin-polarised, light settings): 11 s on 16 vCPUs (AMD EPYC).", "r²SCAN relaxation (10 atoms, 250 k-points, 5 steps): 16 s on 4 vCPUs (Intel Xeon).", "r²SCAN single point with band energies (10 atoms, 300 k-points, bands at 163 k-points): 6 s on 16 vCPUs (AMD EPYC).", "Together these used 18 vCPU-minutes."]}}